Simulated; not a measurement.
{"conductor": "TiSi2 (C54)", "space_group": "Fddd (70)", "shape": "a free-standing (010) film with both faces ending in Si that, as cut, lies 0.72 Å above the next layer, of Ti", "atoms_in_the_bare_cut's_repeat": "Ti6Si12", "cover_on_the_upper_face": "N", "nominal_thickness_nm_at_r²SCAN's_lattice": 1.24, "series": ["The (010) films of TiSi2 (C54) with both faces ending in Si that, as cut, lies 0.72 Å above the next layer, of Ti, with N on the upper face", "Covers on the 1.24 nm (010) film of TiSi2 (C54) with both faces ending in Si that, as cut, lies 0.72 Å above the next layer, of Ti"], "about": "The ballistic conductance counts the channels that are open along the current, with the atoms at rest. It's the most that this perfect periodic structure could pass, with ideal contacts, and isn't a resistivity: a real line conducts far less once it's longer than a mean free path, and roughness can scatter its surface's states most.", "method": "Plane-wave PAW DFT in VASP, in r²SCAN, PBEsol and RPBE, at 450 eV, with the datasets N, Si and Ti_pv, about 13 Å of vacuum and no dipole correction. The structure is r²SCAN's, and in PBEsol and RPBE it's scaled evenly to that method's own bulk volume, without being relaxed again. The self-consistent run, which gives the work function, has a Gaussian smearing of 0.06 eV, and k-points that span 60 Å or more. In its fixed potential we took the bands and their slopes at 240 k-points in r²SCAN. Our own script then continued each level linearly across its cell of that mesh, found the chemical potential at 300 K, and averaged the number of open channels over the electrons' energies. The bulk's values are calculated likewise, along the same direction. The nominal thickness is that of a layer that holds the conductor's atoms at the bulk's mean volume for an atom. The adsorption energy is over the bare film and half of a molecule of N2, at 0 K and with no zero-point energy, so a negative one binds. 1 fΩ m² is 10⁻¹⁵ Ω m², and one quantum is 77.5 µS.", "structure_found_by": "It's a flat cut through the crystal. It keeps r²SCAN's bulk lattice along its plane, in the shortest repeat. PBEsol relaxed all its atoms, both as cut and from a shaken start with no symmetry. The shaken one ended 0.040 eV lower, and r²SCAN then relaxed that. Longer repeats and other packings weren't searched, so it needn't be the lowest form, and a real film might reconstruct or break up. One N atom in each repeat was then set on the upper face at 6 places in turn, and the whole film was shaken and relaxed in PBEsol. Those ended up to 0.22 eV apart, and r²SCAN relaxed the lowest, in any symmetry that it nearly had and that cost it no energy. It did the same for the next that was over 0.02 eV higher, and this is the lower of the two. Other coverages, other orders and starts beneath the face weren't tried. The cover has one atom in each repeat of the bare film, or 4.9 per nm². It's perfectly ordered, so it changes the bands but scatters nothing. Its atoms lie 4.8 Å apart, in rows that are 4.3 Å apart and run at 0° to [100] and 61° to [10-1]. r²SCAN's relaxation has 0.1 eV of smearing, and k-points that span 40 Å or more. With those it also tried a start with parallel moments and one with mixed signs. No moment of 0.1 μB stayed that lowers the cell by 3 meV, so the final runs start with no spin.", "tests": "Our sums gave free electrons' exact conductance within 1% in one, two and three dimensions, but they can miscount at a node or a small gap, usually upwards, unless the mesh there is very fine. Several metals' bulk conductances are within about 1% of those that a second code, our DFT code, gave by another method, and CoSi's and CuAl2's within 3%. A finer mesh moved most tested bulks' by at most about 1%. In seven films, of Cu, Ru, Mo, NiAl, MoP, CoSi and NbAs, a cutoff of 600 eV, 5 Å more vacuum, denser k-points or a finer mesh for the bands moved r²SCAN's conductance by at most 1.1%, its excess energy by 0.4% and its work function by 0.03 eV (0.7%). ", "lab_check": "The conductance hasn't been checked against measurements. The work functions missed our check, on 24 clean faces of ten elements, in films of 1.5 nm or more, against Derry, Kern and Worth's recommended values (as arXiv:1902.07811 quotes them). On average r²SCAN's were 0.28 eV (5.9%) off, PBEsol's 0.20 eV (4.2%) and RPBE's 0.41 eV (8.7%), mostly too low, where our mark was 5%. Their changes between faces were 38 to 43% off, against a mark of 35%, though about 89% had the right sign.", "doubts": ["Some of these results are doubtful; see the notes after them."], "results": {"r²SCAN": {"ballistic_conductance_along": {"[100]": {"in_quanta_of_2e2_over_h_per_nm_of_width": 6.85, "per_area_of_the_cross_section_per_fOhm_m2": 0.43, "the_bulk's_per_fOhm_m2": 0.669, "over_the_bulk's": 0.642, "over_the_bare_film's": 0.742, "quanta_with_the_chemical_potential_shifted_by_eV": {"-0.2": 7.65, "-0.1": 7.31, "+0.1": 6.77, "+0.2": 7.05}, "conductivity_over_the_bulk's_if_all_states_had_one_lifetime": 0.447}, "[10-1]": {"in_quanta_of_2e2_over_h_per_nm_of_width": 5.57, "per_area_of_the_cross_section_per_fOhm_m2": 0.35, "the_bulk's_per_fOhm_m2": 0.583, "over_the_bulk's": 0.6, "over_the_bare_film's": 0.757, "quanta_with_the_chemical_potential_shifted_by_eV": {"-0.2": 5.94, "-0.1": 5.67, "+0.1": 5.86, "+0.2": 6.21}, "conductivity_over_the_bulk's_if_all_states_had_one_lifetime": 0.439}}, "density_of_states_at_the_chemical_potential_per_eV_and_atom_of_the_conductor": 0.343, "the_bulk's_density_of_states": 0.356, "mean_of_the_two_faces'_work_functions_eV": 5.09, "adsorption_energy_eV_per_atom": -0.55}, "PBEsol": {"lengths_scaled_by": 0.9958, "ballistic_conductance_along": {"[100]": {"in_quanta_of_2e2_over_h_per_nm_of_width": 6.93, "per_area_of_the_cross_section_per_fOhm_m2": 0.437, "the_bulk's_per_fOhm_m2": 0.672, "over_the_bulk's": 0.65, "over_the_bare_film's": 0.74, "quanta_with_the_chemical_potential_shifted_by_eV": {"-0.2": 7.67, "-0.1": 7.41, "+0.1": 6.88, "+0.2": 7.07}, "conductivity_over_the_bulk's_if_all_states_had_one_lifetime": 0.432}, "[10-1]": {"in_quanta_of_2e2_over_h_per_nm_of_width": 5.58, "per_area_of_the_cross_section_per_fOhm_m2": 0.351, "the_bulk's_per_fOhm_m2": 0.586, "over_the_bulk's": 0.6, "over_the_bare_film's": 0.762, "quanta_with_the_chemical_potential_shifted_by_eV": {"-0.2": 5.97, "-0.1": 5.71, "+0.1": 5.84, "+0.2": 6.16}, "conductivity_over_the_bulk's_if_all_states_had_one_lifetime": 0.422}}, "density_of_states_at_the_chemical_potential_per_eV_and_atom_of_the_conductor": 0.383, "the_bulk's_density_of_states": 0.38, "mean_of_the_two_faces'_work_functions_eV": 5.08, "adsorption_energy_eV_per_atom": -0.52}, "RPBE": {"lengths_scaled_by": 1.0101, "ballistic_conductance_along": {"[100]": {"in_quanta_of_2e2_over_h_per_nm_of_width": 6.87, "per_area_of_the_cross_section_per_fOhm_m2": 0.427, "the_bulk's_per_fOhm_m2": 0.661, "over_the_bulk's": 0.645, "over_the_bare_film's": 0.745, "quanta_with_the_chemical_potential_shifted_by_eV": {"-0.2": 7.77, "-0.1": 7.33, "+0.1": 6.79, "+0.2": 7.02}, "conductivity_over_the_bulk's_if_all_states_had_one_lifetime": 0.442}, "[10-1]": {"in_quanta_of_2e2_over_h_per_nm_of_width": 5.59, "per_area_of_the_cross_section_per_fOhm_m2": 0.347, "the_bulk's_per_fOhm_m2": 0.576, "over_the_bulk's": 0.604, "over_the_bare_film's": 0.761, "quanta_with_the_chemical_potential_shifted_by_eV": {"-0.2": 6.05, "-0.1": 5.67, "+0.1": 5.85, "+0.2": 6.12}, "conductivity_over_the_bulk's_if_all_states_had_one_lifetime": 0.439}}, "density_of_states_at_the_chemical_potential_per_eV_and_atom_of_the_conductor": 0.387, "the_bulk's_density_of_states": 0.397, "mean_of_the_two_faces'_work_functions_eV": 4.92, "adsorption_energy_eV_per_atom": -0.24}}, "agreement_on_the_conductance_per_area": {"[100]": {"range_across_methods_as_percent_of_their_mean": 2, "it_is": "below the bulk's in every method"}, "[10-1]": {"range_across_methods_as_percent_of_their_mean": 1, "it_is": "below the bulk's in every method"}}, "inside_the_film": {"about": "In r²SCAN. The shares of the conductance along [100] weigh each state by its projections on the atoms' spheres, which favour d orbitals.", "layers": 18, "spacings_of_the_top_layers_in_the_bulk_and_here_A": [[0.72, 0.771], [0.72, 0.852], [0.617, 0.545]], "the_cover": {"atoms_per_nm2": 4.9, "height_over_the_conductor's_highest_atom_A": 0.64, "bonds_within_1.25_times_its_shortest_A": {"Si": [1.64], "Ti": [1.82]}, "percent_of_the_conductance": 2.2}, "percent_of_the_conductance_by_layer_from_the_top": [["Si", 1.5], ["Ti", 10.1], ["Si", 1.1], ["Si", 1.9], ["Ti", 11.8], ["Si", 1.5], ["Si", 1.4], ["Ti", 10.9], ["Si", 1.5], ["Si", 1.3], ["Ti", 12.9], ["Si", 1.6], ["Si", 1.2], ["Ti", 13.3], ["Si", 1.6], ["Si", 1.9], ["Ti", 19.3], ["Si", 3.0]]}, "structure_in_r²SCAN": {"repeat_A": [[4.7813, 0.0, 0.0], [2.3906, 4.2622, 0.0]], "currents'_directions": {"[100]": [1.0, 0.0, 0.0], "[10-1]": [0.489, 0.872, 0.0]}, "atoms_A": [["Si", 0.376, 3.863, 7.676], ["Ti", -1.218, 1.997, 8.279], ["Si", 2.48, 4.205, 8.947], ["Si", 1.167, 2.1, 9.424], ["Ti", 0.0, 4.234, 10.304], ["Si", -1.169, 2.082, 11.016], ["Si", 2.405, 4.218, 11.598], ["Ti", 1.205, 2.093, 12.29], ["Si", 0.02, 4.23, 13.06], ["Si", -1.181, 2.102, 13.681], ["Ti", 2.407, 4.235, 14.432], ["Si", 1.201, 2.112, 15.171], ["Si", -0.001, 4.247, 15.683], ["Ti", -1.173, 2.124, 16.431], ["Si", 2.359, 4.228, 17.204], ["Si", 1.243, 2.063, 17.749], ["Ti", -0.109, 4.109, 18.601], ["Si", -1.487, 1.909, 19.372], ["N", 3.84, 3.321, 20.012]]}, "notes_on_the_results": {"doubts": ["An atom moved by 0.7 Å from the bare film, so this has partly rebuilt itself, and may no longer have the named faces or the crystal's packing."]}, "run_times": ["r²SCAN relaxation of a bulk crystal, in VASP, 2 runs (6 atoms): 101 to 345 s each on 16 vCPUs (AMD EPYC).", "r²SCAN bands of a bulk crystal, in VASP (6 atoms): 865 s on 32 vCPUs (AMD EPYC).", "PBEsol relaxation of a bulk crystal, in VASP, 2 runs (6 atoms): 52 to 232 s each on 16 vCPUs (AMD EPYC).", "PBEsol bands of a bulk crystal, in VASP (6 atoms): 338 s on 32 vCPUs (Intel Xeon).", "RPBE relaxation of a bulk crystal, in VASP, 2 runs (6 atoms): 48 to 154 s each on 16 vCPUs (AMD EPYC).", "RPBE bands of a bulk crystal, in VASP (6 atoms): 447 s on 32 vCPUs (AMD EPYC).", "PBEsol relaxation of a film, in VASP, 10 runs (18 to 19 atoms): 407 to 5,503 s each on 16 vCPUs (AMD EPYC, Intel Xeon).", "r²SCAN relaxation of a film, in VASP, 3 runs (18 to 19 atoms): 3,838 to 7,977 s each on 16 vCPUs (AMD EPYC).", "r²SCAN single point of a film, in VASP, 7 runs (18 to 19 atoms): 1,397 to 6,768 s each on 16 vCPUs (AMD EPYC, Intel Xeon).", "r²SCAN bands of a film, in VASP, 2 runs (18 to 19 atoms): 4,158 to 5,112 s each on 16 vCPUs (AMD EPYC).", "r²SCAN single point of a bulk crystal, in VASP (6 atoms): 340 s on 16 vCPUs (Intel Xeon).", "PBEsol bands of a film, in VASP, 2 runs (18 to 19 atoms): 1,753 to 2,290 s each on 16 vCPUs (AMD EPYC, Intel Xeon).", "PBEsol single point of a bulk crystal, in VASP (6 atoms): 124 s on 16 vCPUs (AMD EPYC).", "RPBE bands of a film, in VASP, 2 runs (18 to 19 atoms): 2,314 to 2,671 s each on 16 vCPUs (AMD EPYC, Intel Xeon).", "RPBE single point of a bulk crystal, in VASP (6 atoms): 113 s on 16 vCPUs (AMD EPYC).", "PBEsol relaxation of a film, in VASP, which ended unfinished, 4 runs (19 atoms): 2,021 to 4,210 s each on 16 vCPUs (AMD EPYC, Intel Xeon).", "r²SCAN relaxation of a molecule, in VASP, 2 runs (2 atoms): 21 to 35 s each on 16 vCPUs (AMD EPYC).", "r²SCAN single point of a molecule, in VASP (2 atoms): 20 s on 16 vCPUs (AMD EPYC).", "PBEsol single point of a film, in VASP (18 atoms): 768 s on 16 vCPUs (Intel Xeon).", "PBEsol relaxation of a molecule, in VASP, 2 runs (2 atoms): 8 to 25 s each on 16 vCPUs (AMD EPYC, Intel Xeon).", "PBEsol single point of a molecule, in VASP (2 atoms): 11 s on 16 vCPUs (AMD EPYC).", "RPBE single point of a film, in VASP (18 atoms): 1,046 s on 16 vCPUs (Intel Xeon).", "RPBE relaxation of a molecule, in VASP, 2 runs (2 atoms): 7 to 18 s each on 16 vCPUs (AMD EPYC, Intel Xeon).", "RPBE single point of a molecule, in VASP (2 atoms): 19 s on 16 vCPUs (AMD EPYC)."]}